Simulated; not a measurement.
{"material": "amorphous Hf₇₄Lu₁₈Ti₈ oxide", "family": "amorphous high-κ oxides", "design": {"base": "Hf", "second": "Ti", "second_percent": 8, "third": "Lu", "third_percent": 18, "fourth": null, "fourth_percent": 0, "nitrogen": 0}, "nominal_atomic_percent": {"Hf": 25.43, "Lu": 6.19, "O": 65.64, "Ti": 2.75}, "method": "The learned potential PET-MAD-S 1.6 cooled 6 melts of about 99 atoms (starting temperature 4100 to 4500 K) at 90 to 300 K/ps, with its pressure corrected to DFT's, to 45% of their starting temperature, and then to 300 K in a few ps. r²SCAN+rVV10 then relaxed each glass's atoms and volume at 0 K. Springs kept the hot anions from pairing. So fast a quench leaves more disorder than a real glass has, and the composition may really crystallise or unmix. VASP then calculated the cells in r²SCAN+rVV10 at one k-point, without spin. A cell counts as relaxed if no force is over 0.15 eV/Å. A learned potential proposes how the ions follow a strain or a field, and directions in which it slides are pinned. That can leave one cell's modulus a fifth too high. The moduli are Voigt's averages, an upper bound. Neighbours are counted within 1.32 times the cation's usual distance to its three nearest anions, and their means are over the cations. The mean bond length averages each kind of bond's median. The formation energy is from the elements' crystals and molecules, whose runs had their own cutoff and k-meshes, with no correction. The electrons' responses are plain r²SCAN's. The spectrum is of independent electrons on a finer mesh, with the empty bands raised by HSE06's shift. Tauc's line is fitted where α is 30,000 to 200,000 per cm, and no gap is given where it ends well below the cells' lowest transitions. The index is at 633 nm, from ε∞ in a finite field, with that spectrum's dispersion.", "check_against_measurements": {"summary": "Against measurements on dense films and bulk glasses of oxides and oxynitrides, this method's mean error, and its root-mean-square error in a change, were: density 1% low and 5% (45 cases); Young's modulus 18% low and 21% (29 cases); index 1% high and 3% (34 cases); dielectric constant κ 3% low and 37% (76 cases); Tauc gap 13% low and 23% (31 cases, and 1 with no value). Over amorphous materials of all sorts, they were 1% high and 2% for 50 bond lengths, and 1% high and 13% for 53 coordination numbers. No formation energy or thermal conductivity was compared.", "properties": {"density": {"bar": "met", "least_change_taken_as_resolved": "12%"}, "Young's modulus": {"bar": "missed, with an error in a change of 21% (23% among films), against a bar of 11% and 64% for predicting no change", "least_change_taken_as_resolved": "26%"}, "refractive index": {"bar": "missed, with an error in a change of 4.1% among films, against a bar of 3.5% and 19% for predicting no change", "least_change_taken_as_resolved": "7%"}, "dielectric constant κ": {"bar": "missed, with an error in a change of 37% (45% among films), against a bar of 15% and 90% for predicting no change", "least_change_taken_as_resolved": "57%"}, "Tauc gap": {"bar": "missed, with an error in a change of 23%, against a bar of 9% and 39% for predicting no change", "least_change_taken_as_resolved": "26%"}, "mean bond length": {"bar": "missed, with an error in a change of 2.7% among films, against a bar of 2% and 22% for predicting no change", "least_change_taken_as_resolved": "4%"}, "mean coordination number": {"bar": "missed, with an error in a change of 13% (15% among films), against a bar of 10% and 69% for predicting no change", "least_change_taken_as_resolved": "17%"}}}, "density_g_per_cm3": {"mean": 9.202, "standard_error": 0.118, "cells": 5}, "youngs_modulus_gpa": {"mean": 148.108, "standard_error": 4.427, "cells": 5}, "refractive_index": {"mean": 2.122, "standard_error": 0.02, "cells": 3}, "static_dielectric_constant": {"mean": 22.016, "standard_error": 0.629, "cells": 3}, "tauc_gap_ev": {"mean": 4.376, "standard_error": 0.307, "cells": 3}, "mean_coordination": {"mean": 6.453, "standard_error": 0.088, "cells": 5}, "mean_bond_length_angstrom": {"mean": 2.129, "standard_error": 0.005, "cells": 5}, "formation_energy_ev_per_atom": {"mean": -3.715, "standard_error": 0.009, "cells": 5}, "reuss_lower_bound_on_youngs_modulus_gpa": 136.534, "neighbours": {"Hf": {"O": {"number": 6.413, "median_distance_angstrom": 2.106}}, "Lu": {"O": {"number": 6.933, "median_distance_angstrom": 2.284}}, "O": {"Hf": {"number": 2.486, "median_distance_angstrom": 2.106}, "Lu": {"number": 0.64, "median_distance_angstrom": 2.284}, "Ti": {"number": 0.249, "median_distance_angstrom": 1.97}}, "Ti": {"O": {"number": 5.786, "median_distance_angstrom": 1.97}}}, "spectrum": {"note": "Near and below the gap it includes the defect states that so fast a quench leaves.", "photon_energy_ev": [3.4, 3.9, 4.4, 4.9, 5.4, 5.9, 6.4, 6.9, 7.4], "epsilon_2": [0.0, 0.0, 0.001, 0.139, 0.508, 0.907, 1.488, 2.504, 3.743]}, "notes_on_the_results": {"remarks": ["1 of the 6 melts showed Bragg peaks at first, and ended amorphous only when cooled again, faster.", "Cell 1 gave no relaxation. The relaxation stalled.", "HSE06's highest filled and lowest empty levels at Γ, which may be a defect's, lie 4.50, 4.88, 4.47 eV apart in the cells. It puts the six levels on each side of the gap 1.27 eV further apart, on average, than r²SCAN does.", "Tauc's line is fitted to the cells' mean r²SCAN spectrum of independent electrons, raised by that much, where α is 30,000 to 200,000 cm⁻¹. α first reaches 10,000 cm⁻¹ at 4.85 eV and 100,000 cm⁻¹ at 5.85 eV.", "The cells' own indices are 2.148, 2.083, 2.135, and those cells' mean density is 9.356 g/cm³."]}, "run_times": ["melt and quench on the learned potential PET-MAD-S 1.6 (with VASP's single points, to correct its pressure), 6 runs (99 atoms): 7,979 to 9,565 s each on 4 vCPUs (AMD EPYC).", "r²SCAN+rVV10 relaxation in VASP, 6 runs (99 atoms): 4,911 to 10,521 s each on 16 vCPUs (AMD EPYC, Intel Xeon).", "r²SCAN response to a field in VASP, 3 runs (99 atoms): 1,977 to 2,901 s each on 16 vCPUs (AMD EPYC).", "r²SCAN+rVV10 force constants in VASP, 3 runs (99 atoms): 1,694 to 2,156 s each on 16 vCPUs (AMD EPYC).", "r²SCAN+rVV10 elastic constants in VASP, 5 runs (99 atoms): 2,246 to 3,545 s each on 16 vCPUs (AMD EPYC, Intel Xeon).", "HSE06 levels in VASP, 3 runs (99 atoms): 319 to 462 s each on 16 vCPUs (AMD EPYC).", "r²SCAN optical spectrum in VASP, 3 runs (99 atoms): 687 to 1,214 s each on 16 vCPUs (AMD EPYC)."]}